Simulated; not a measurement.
{"material": "amorphous Ga₀.₆Si₀.₄O₁.₀₃N₀.₄₄ on GaN", "family": "amorphous insulators on GaN and silicon carbide", "design": {"channel": "GaN", "host": "Ga", "guest": "Si", "share": 0.4, "nitrogen": 0.3}, "what": "one periodic stack of amorphous Ga₀.₆Si₀.₄O₁.₀₃N₀.₄₄ and GaN(0001), with two interfaces", "formula": "Ga153H18N147O62Si22", "method": "Quenched from the melt with the learned potential PET-MAD, and partly relaxed in r²SCAN with the channel's inner planes held. The barriers use this stack's line-up, HSE06 edges for the channel, and dielectric-dependent PBE0 edges for the vibrating glass. The channel is two mirrored halves, whose backs are capped with hydrogen and face each other across a gap.", "check_against_measurements": {"summary": "Barriers for holes were compared with 18 photoemission values from three groups, mostly of simple oxides on GaN. A change of insulator within one group's values was 0.63 eV off, against 1.03 eV for predicting no change, but among the metal oxides alone it was hardly better than predicting no change. Barriers for electrons failed the same check (1.6 eV off, no better than no change), and oxynitrides, the interface's own dipole and the other properties are unchecked.", "properties": {"barrier for holes": {"bar": "missed, with an error in a change of 0.63 eV, where 0.5 was allowed and predicting no change gives 1.03", "least_change_taken_as_resolved": "0.65 eV"}}, "failed": {"barrier for electrons": "an error in a change of 1.63 eV, against a bar of 0.50 and 1.60 for predicting no change"}}, "known_limit": "Against 12 measured cases on GaN and SiC, ten of this method's conduction edges were within about 0.8 eV, as often high as low. MgO's was about 3 eV too low, and that of an oxide of Al and Ti 1.5 eV too high. So a change in the barrier for electrons between insulators was no better than predicting none.", "caveats": ["By our own rule, a cell is partly crystallised if its cations' strongest Bragg peak is over half a perfect crystal's. Glassy ones have 0.15 to 0.4 of it, and some lie between.", "The hybrid's gaps of these glasses can miss those of real films by about 2 eV either way. Silica's is 9.9 eV against a measured 8.9 (Afanas'ev and Stesmans, 2000), and MgO's barriers on GaN are 2.3 eV for holes and 0.1 for electrons, against a measured 1.2 and 2.8 (Supardan and colleagues, 2019)."], "against_photoemission": "This very pair wasn't compared. In the check's Ga₂O₃ on GaN, the insulator's conduction edge over the channel's valence edge is 0.38 eV below one group's measured value, and the barrier for holes is within 0.1 eV of one group's measured value. Nitrogen moves the valence edge, and this design may miss by another amount.", "quench_ps": 13.8, "partly_crystallised": false, "strongest_bragg_peak_of_the_cations": 0.167, "barriers_ev": {"electrons": 1.772, "holes": -0.095}, "r2scan_gap_at_one_k_point_ev": 0.825, "largest_force_left_ev_angstrom": 0.051, "structure_from_learned_potential": {"lattice_angstrom": [[9.567, 5.524, 0.0], [-9.567, 5.524, 0.0], [0.0, 0.0, 47.871]], "sites_fractional": [["Ga", 0.0032, 0.5018, 0.5837], ["Ga", 0.1703, 0.8353, 0.5849], ["Ga", 0.0045, 0.0045, 0.5831], ["Ga", 0.1763, 0.3468, 0.5901], ["Ga", 0.3339, 0.6702, 0.5865], ["Ga", 0.3364, 0.1717, 0.5881], ["Ga", 0.4963, 0.4916, 0.5853], ["Ga", 0.6662, 0.8345, 0.5897], ["Ga", 0.5006, 0.0013, 0.5838], ["Ga", 0.6722, 0.3334, 0.5822], ["Ga", 0.8318, 0.6646, 0.5841], ["Ga", 0.8398, 0.1669, 0.5847], ["N", 0.1678, 0.6684, 0.572], ["N", 0.3355, 0.0052, 0.572], ["N", 0.1726, 0.1761, 0.5742], ["N", 0.3372, 0.5054, 0.5727], ["N", 0.5025, 0.8351, 0.5735], ["N", 0.5046, 0.3295, 0.5714], ["N", 0.6625, 0.6658, 0.5743], ["N", 0.8329, 0.9967, 0.5723], ["N", 0.671, 0.1646, 0.5721], ["N", 0.8369, 0.5006, 0.5704], ["N", 0.0011, 0.8341, 0.573], ["N", 0.0053, 0.3349, 0.5728], ["Ga", 0.1673, 0.6669, 0.5315], ["Ga", 0.3337, 0.0016, 0.5316], ["Ga", 0.1689, 0.1698, 0.5326], ["Ga", 0.333, 0.5002, 0.5322], ["Ga", 0.5007, 0.8328, 0.5323], ["Ga", 0.4998, 0.3323, 0.5312], ["Ga", 0.6651, 0.6668, 0.5325], ["Ga", 0.8321, 0.9988, 0.5317], ["Ga", 0.6674, 0.1661, 0.5312], ["Ga", 0.8341, 0.5001, 0.5305], ["Ga", 0.0004, 0.8333, 0.5316], ["Ga", 0.0016, 0.3334, 0.532], ["N", 0.0, 0.5, 0.5185], ["N", 0.1667, 0.8333, 0.5185], ["N", 0.0, 0.0, 0.5185], ["N", 0.1667, 0.3333, 0.5185], ["N", 0.3333, 0.6667, 0.5185], ["N", 0.3333, 0.1667, 0.5185], ["N", 0.5, 0.5, 0.5185], ["N", 0.6667, 0.8333, 0.5185], ["N", 0.5, 0.0, 0.5185], ["N", 0.6667, 0.3333, 0.5185], ["N", 0.8333, 0.6667, 0.5185], ["N", 0.8333, 0.1667, 0.5185], ["Ga", 0.0, 0.5, 0.4776], ["Ga", 0.1667, 0.8333, 0.4776], ["Ga", 0.0, 0.0, 0.4776], ["Ga", 0.1667, 0.3333, 0.4776], ["Ga", 0.3333, 0.6667, 0.4776], ["Ga", 0.3333, 0.1667, 0.4776], ["Ga", 0.5, 0.5, 0.4776], ["Ga", 0.6667, 0.8333, 0.4776], ["Ga", 0.5, 0.0, 0.4776], ["Ga", 0.6667, 0.3333, 0.4776], ["Ga", 0.8333, 0.6667, 0.4776], ["Ga", 0.8333, 0.1667, 0.4776], ["N", 0.1667, 0.6667, 0.4642], ["N", 0.3333, 1.0, 0.4642], ["N", 0.1667, 0.1667, 0.4642], ["N", 0.3333, 0.5, 0.4642], ["N", 0.5, 0.8333, 0.4642], ["N", 0.5, 0.3333, 0.4642], ["N", 0.6667, 0.6667, 0.4642], ["N", 0.8333, 1.0, 0.4642], ["N", 0.6667, 0.1667, 0.4642], ["N", 0.8333, 0.5, 0.4642], ["N", 0.0, 0.8333, 0.4642], ["N", 1.0, 0.3333, 0.4642], ["Ga", 0.1667, 0.6667, 0.4234], ["Ga", 0.3333, 1.0, 0.4234], ["Ga", 0.1667, 0.1667, 0.4234], ["Ga", 0.3333, 0.5, 0.4234], ["Ga", 0.5, 0.8333, 0.4234], ["Ga", 0.5, 0.3333, 0.4234], ["Ga", 0.6667, 0.6667, 0.4234], ["Ga", 0.8333, 1.0, 0.4234], ["Ga", 0.6667, 0.1667, 0.4234], ["Ga", 0.8333, 0.5, 0.4234], ["Ga", 0.0, 0.8333, 0.4234], ["Ga", 1.0, 0.3333, 0.4234], ["N", 0.0, 0.5, 0.41], ["N", 0.1667, 0.8333, 0.41], ["N", 0.0, 0.0, 0.41], ["N", 0.1667, 0.3333, 0.41], ["N", 0.3333, 0.6667, 0.41], ["N", 0.3333, 0.1667, 0.41], ["N", 0.5, 0.5, 0.41], ["N", 0.6667, 0.8333, 0.41], ["N", 0.5, 0.0, 0.41], ["N", 0.6667, 0.3333, 0.41], ["N", 0.8333, 0.6667, 0.41], ["N", 0.8333, 0.1667, 0.41], ["Ga", 0.0, 0.5, 0.3691], ["Ga", 0.1667, 0.8333, 0.3691], ["Ga", 0.0, 0.0, 0.3691], ["Ga", 0.1667, 0.3333, 0.3691], ["Ga", 0.3333, 0.6667, 0.3691], ["Ga", 0.3333, 0.1667, 0.3691], ["Ga", 0.5, 0.5, 0.3691], ["Ga", 0.6667, 0.8333, 0.3691], ["Ga", 0.5, 0.0, 0.3691], ["Ga", 0.6667, 0.3333, 0.3691], ["Ga", 0.8333, 0.6667, 0.3691], ["Ga", 0.8333, 0.1667, 0.3691], ["N", 0.1667, 0.6667, 0.3557], ["N", 0.3333, 1.0, 0.3557], ["N", 0.1667, 0.1667, 0.3557], ["N", 0.3333, 0.5, 0.3557], ["N", 0.5, 0.8333, 0.3557], ["N", 0.5, 0.3333, 0.3557], ["N", 0.6667, 0.6667, 0.3557], ["N", 0.8333, 1.0, 0.3557], ["N", 0.6667, 0.1667, 0.3557], ["N", 0.8333, 0.5, 0.3557], ["N", 0.0, 0.8333, 0.3557], ["N", 1.0, 0.3333, 0.3557], ["H", 0.3333, 1.0, 0.3344], ["H", 0.1667, 0.1667, 0.3344], ["H", 0.3333, 0.5, 0.3344], ["H", 0.5, 0.8333, 0.3344], ["H", 0.6667, 0.6667, 0.3344], ["H", 0.6667, 0.1667, 0.3344], ["H", 0.8333, 0.5, 0.3344], ["H", 0.0, 0.8333, 0.3344], ["H", 1.0, 0.3333, 0.3344], ["Ga", 0.005, 0.5195, 0.9987], ["Ga", 0.1569, 0.8202, 0.9975], ["Ga", 0.0035, 0.0056, 0.0074], ["Ga", 0.1675, 0.34, 0.002], ["Ga", 0.3403, 0.6679, 0.0082], ["Ga", 0.3363, 0.1753, 0.993], ["Ga", 0.5201, 0.5158, 0.9955], ["Ga", 0.6723, 0.8395, 0.0005], ["Ga", 0.4964, 0.0006, 0.9981], ["Ga", 0.6664, 0.3358, 0.0065], ["Ga", 0.8411, 0.6635, 0.9959], ["Ga", 0.8356, 0.1743, 0.0008], ["N", 0.1759, 0.6707, 0.0153], ["N", 0.3259, 0.0005, 0.0092], ["N", 0.172, 0.172, 0.0132], ["N", 0.3427, 0.5022, 0.0141], ["N", 0.5048, 0.839, 0.0141], ["N", 0.5001, 0.3399, 0.0115], ["N", 0.6727, 0.6764, 0.0135], ["N", 0.8364, 0.0067, 0.0142], ["N", 0.663, 0.1663, 0.0138], ["N", 0.8331, 0.5, 0.0145], ["N", 0.9986, 0.8356, 0.0127], ["N", 0.0002, 0.3456, 0.0122], ["Ga", 0.1665, 0.6671, 0.0556], ["Ga", 0.3317, 0.0005, 0.052], ["Ga", 0.1698, 0.1685, 0.0546], ["Ga", 0.3357, 0.4992, 0.0549], ["Ga", 0.5023, 0.8358, 0.0552], ["Ga", 0.4979, 0.3345, 0.0536], ["Ga", 0.6667, 0.6669, 0.0535], ["Ga", 0.8322, 0.0, 0.0553], ["Ga", 0.6657, 0.1655, 0.0549], ["Ga", 0.8343, 0.5014, 0.055], ["Ga", 0.999, 0.8311, 0.0543], ["Ga", 0.9999, 0.3357, 0.0538], ["N", 0.0, 0.5, 0.0676], ["N", 0.1667, 0.8333, 0.0676], ["N", 0.0, 0.0, 0.0676], ["N", 0.1667, 0.3333, 0.0676], ["N", 0.3333, 0.6667, 0.0676], ["N", 0.3333, 0.1667, 0.0676], ["N", 0.5, 0.5, 0.0676], ["N", 0.6667, 0.8333, 0.0676], ["N", 0.5, 0.0, 0.0676], ["N", 0.6667, 0.3333, 0.0676], ["N", 0.8333, 0.6667, 0.0676], ["N", 0.8333, 0.1667, 0.0676], ["Ga", 0.0, 0.5, 0.1085], ["Ga", 0.1667, 0.8333, 0.1085], ["Ga", 0.0, 0.0, 0.1085], ["Ga", 0.1667, 0.3333, 0.1085], ["Ga", 0.3333, 0.6667, 0.1085], ["Ga", 0.3333, 0.1667, 0.1085], ["Ga", 0.5, 0.5, 0.1085], ["Ga", 0.6667, 0.8333, 0.1085], ["Ga", 0.5, 0.0, 0.1085], ["Ga", 0.6667, 0.3333, 0.1085], ["Ga", 0.8333, 0.6667, 0.1085], ["Ga", 0.8333, 0.1667, 0.1085], ["N", 0.1667, 0.6667, 0.1219], ["N", 0.3333, 1.0, 0.1219], ["N", 0.1667, 0.1667, 0.1219], ["N", 0.3333, 0.5, 0.1219], ["N", 0.5, 0.8333, 0.1219], ["N", 0.5, 0.3333, 0.1219], ["N", 0.6667, 0.6667, 0.1219], ["N", 0.8333, 1.0, 0.1219], ["N", 0.6667, 0.1667, 0.1219], ["N", 0.8333, 0.5, 0.1219], ["N", 0.0, 0.8333, 0.1219], ["N", 1.0, 0.3333, 0.1219], ["Ga", 0.1667, 0.6667, 0.1628], ["Ga", 0.3333, 1.0, 0.1628], ["Ga", 0.1667, 0.1667, 0.1628], ["Ga", 0.3333, 0.5, 0.1628], ["Ga", 0.5, 0.8333, 0.1628], ["Ga", 0.5, 0.3333, 0.1628], ["Ga", 0.6667, 0.6667, 0.1628], ["Ga", 0.8333, 1.0, 0.1628], ["Ga", 0.6667, 0.1667, 0.1628], ["Ga", 0.8333, 0.5, 0.1628], ["Ga", 0.0, 0.8333, 0.1628], ["Ga", 1.0, 0.3333, 0.1628], ["N", 0.0, 0.5, 0.1761], ["N", 0.1667, 0.8333, 0.1761], ["N", 0.0, 0.0, 0.1761], ["N", 0.1667, 0.3333, 0.1761], ["N", 0.3333, 0.6667, 0.1761], ["N", 0.3333, 0.1667, 0.1761], ["N", 0.5, 0.5, 0.1761], ["N", 0.6667, 0.8333, 0.1761], ["N", 0.5, 0.0, 0.1761], ["N", 0.6667, 0.3333, 0.1761], ["N", 0.8333, 0.6667, 0.1761], ["N", 0.8333, 0.1667, 0.1761], ["Ga", 0.0, 0.5, 0.217], ["Ga", 0.1667, 0.8333, 0.217], ["Ga", 0.0, 0.0, 0.217], ["Ga", 0.1667, 0.3333, 0.217], ["Ga", 0.3333, 0.6667, 0.217], ["Ga", 0.3333, 0.1667, 0.217], ["Ga", 0.5, 0.5, 0.217], ["Ga", 0.6667, 0.8333, 0.217], ["Ga", 0.5, 0.0, 0.217], ["Ga", 0.6667, 0.3333, 0.217], ["Ga", 0.8333, 0.6667, 0.217], ["Ga", 0.8333, 0.1667, 0.217], ["N", 0.1667, 0.6667, 0.2304], ["N", 0.3333, 1.0, 0.2304], ["N", 0.1667, 0.1667, 0.2304], ["N", 0.3333, 0.5, 0.2304], ["N", 0.5, 0.8333, 0.2304], ["N", 0.5, 0.3333, 0.2304], ["N", 0.6667, 0.6667, 0.2304], ["N", 0.8333, 1.0, 0.2304], ["N", 0.6667, 0.1667, 0.2304], ["N", 0.8333, 0.5, 0.2304], ["N", 0.0, 0.8333, 0.2304], ["N", 1.0, 0.3333, 0.2304], ["H", 0.3333, 1.0, 0.2517], ["H", 0.1667, 0.1667, 0.2517], ["H", 0.3333, 0.5, 0.2517], ["H", 0.5, 0.8333, 0.2517], ["H", 0.6667, 0.6667, 0.2517], ["H", 0.6667, 0.1667, 0.2517], ["H", 0.8333, 0.5, 0.2517], ["H", 0.0, 0.8333, 0.2517], ["H", 1.0, 0.3333, 0.2517], ["Ga", 0.0243, 0.9279, 0.8962], ["O", 0.5076, 0.9893, 0.7266], ["O", 0.4975, 0.0308, 0.624], ["Si", 0.9448, 0.7286, 0.8475], ["O", 0.5411, 0.8249, 0.691], ["N", 0.4262, 0.0255, 0.9092], ["O", 0.9021, 0.0072, 0.8111], ["Si", 0.3128, 0.2771, 0.7048], ["Ga", 0.9726, 0.7129, 0.7792], ["Si", 0.0722, 0.7266, 0.9395], ["O", 0.1386, 0.5177, 0.7839], ["Si", 0.4537, 0.674, 0.8269], ["O", 0.2095, 0.9441, 0.7207], ["Ga", 0.669, 0.7138, 0.8731], ["N", 0.984, 0.1949, 0.7691], ["N", 0.6978, 0.0332, 0.9138], ["O", 0.3763, 0.4118, 0.7679], ["Ga", 0.422, 0.128, 0.833], ["Ga", 0.8089, 0.1078, 0.8256], ["Ga", 0.5198, 0.4841, 0.7438], ["Si", 0.1812, 0.863, 0.69], ["O", 0.2099, 0.2969, 0.8671], ["O", 0.0637, 0.8572, 0.8656], ["N", 0.3365, 0.9397, 0.6721], ["Ga", 0.4, 0.0695, 0.7339], ["Ga", 0.7803, 0.1151, 0.7628], ["N", 0.7761, 0.1148, 0.8641], ["O", 0.1196, 0.4499, 0.7241], ["O", 0.9082, 0.0205, 0.669], ["O", 0.6938, 0.0765, 0.7966], ["O", 0.9726, 0.4878, 0.6232], ["Ga", 0.1303, 0.0661, 0.6502], ["Ga", 0.3044, 0.8472, 0.8399], ["Ga", 0.5112, 0.9785, 0.6872], ["Si", 0.8031, 0.2564, 0.6973], ["Si", 0.2378, 0.9707, 0.7863], ["O", 0.1639, 0.2325, 0.8108], ["O", 0.1766, 0.8067, 0.773], ["N", 0.1753, 0.3925, 0.6289], ["Si", 0.7868, 0.428, 0.7476], ["N", 0.1128, 0.0158, 0.7759], ["O", 0.0765, 0.9125, 0.6738], ["N", 0.9485, 0.3473, 0.6775], ["Ga", 0.3528, 0.1426, 0.9191], ["Si", 0.8327, 0.4917, 0.6336], ["N", 0.2661, 0.9674, 0.8201], ["Ga", 0.9971, 0.3333, 0.6415], ["Si", 0.0722, 0.6001, 0.8811], ["Ga", 0.0378, 0.2618, 0.7321], ["O", 0.5846, 0.7251, 0.8055], ["O", 0.4791, 0.0177, 0.8518], ["O", 0.2041, 0.8556, 0.6224], ["N", 0.7209, 0.7036, 0.6777], ["Ga", 0.3086, 0.5461, 0.715], ["O", 0.8114, 0.1404, 0.9639], ["Ga", 0.5324, 0.705, 0.9378], ["Ga", 0.5982, 0.7466, 0.6598], ["O", 0.9366, 0.5945, 0.8651], ["Ga", 0.2649, 0.691, 0.7768], ["N", 0.5167, 0.7353, 0.8605], ["N", 0.3133, 0.1242, 0.6309], ["O", 0.4481, 0.5272, 0.9583], ["N", 0.0153, 0.6618, 0.9722], ["N", 0.3494, 0.4922, 0.8296], ["N", 0.9587, 0.3111, 0.8266], ["Si", 0.3136, 0.3636, 0.9489], ["Ga", 0.8666, 0.3206, 0.862], ["Si", 0.1549, 0.2353, 0.8991], ["O", 0.8572, 0.9294, 0.8895], ["N", 0.4031, 0.4491, 0.711], ["O", 0.6676, 0.8583, 0.9607], ["O", 0.6544, 0.691, 0.9133], ["N", 0.665, 0.1459, 0.6772], ["Si", 0.3972, 0.296, 0.6452], ["N", 0.7988, 0.7388, 0.8453], ["Ga", 0.3862, 0.7263, 0.8856], ["N", 0.6924, 0.8701, 0.629], ["O", 0.8175, 0.3229, 0.7675], ["Si", 0.678, 0.015, 0.9487], ["Si", 0.8463, 0.0112, 0.6375], ["O", 0.4523, 0.5742, 0.6506], ["Ga", 0.0658, 0.5233, 0.6916], ["O", 0.5968, 0.509, 0.8709], ["N", 0.9094, 0.8807, 0.7257], ["O", 0.8221, 0.4991, 0.6666], ["Si", 0.2977, 0.5504, 0.6445], ["Ga", 0.0883, 0.002, 0.7369], ["Ga", 0.7682, 0.6332, 0.9307], ["O", 0.3828, 0.0759, 0.7706], ["O", 0.5344, 0.3577, 0.6636], ["O", 0.9919, 0.1947, 0.9019], ["O", 0.9947, 0.0249, 0.6225], ["O", 0.4619, 0.2866, 0.8926], ["O", 0.151, 0.1853, 0.7191], ["O", 0.7332, 0.4742, 0.9135], ["Ga", 0.1508, 0.3674, 0.8366], ["Ga", 0.7704, 0.8028, 0.8124], ["O", 0.0749, 0.6296, 0.9148], ["Si", 0.6295, 0.397, 0.888], ["O", 0.9643, 0.7812, 0.9269], ["O", 0.3632, 0.6951, 0.7423], ["O", 0.7838, 0.372, 0.7158], ["O", 0.0965, 0.6986, 0.695], ["Ga", 0.5892, 0.0795, 0.8855], ["N", 0.2316, 0.7096, 0.8671], ["O", 0.9882, 0.7085, 0.8161], ["O", 0.843, 0.1741, 0.7223], ["O", 0.7024, 0.3343, 0.6219], ["O", 0.7166, 0.5935, 0.9668], ["O", 0.3227, 0.6793, 0.6244], ["O", 0.234, 0.855, 0.9464], ["N", 0.843, 0.1614, 0.6257], ["O", 0.1764, 0.3441, 0.9648], ["O", 0.6224, 0.6815, 0.738], ["O", 0.246, 0.5674, 0.6768], ["Ga", 0.9784, 0.3628, 0.7885], ["O", 0.4102, 0.3763, 0.6166], ["O", 0.4065, 0.2105, 0.7136], ["O", 0.2754, 0.3728, 0.9163], ["O", 0.8285, 0.7712, 0.7768], ["O", 0.2644, 0.2455, 0.6699], ["O", 0.0347, 0.4386, 0.8783], ["O", 0.8128, 0.6144, 0.6207], ["O", 0.7088, 0.9209, 0.7514], ["Ga", 0.8836, 0.8566, 0.6877], ["Si", 0.8359, 0.0648, 0.8932], ["Ga", 0.3661, 0.3614, 0.8029], ["N", 0.358, 0.2373, 0.9554], ["N", 0.4082, 0.7582, 0.9237], ["Ga", 0.6755, 0.5268, 0.6737], ["Ga", 0.5415, 0.8283, 0.731], ["Si", 0.397, 0.9052, 0.934], ["Si", 0.0442, 0.1097, 0.7917], ["Si", 0.7727, 0.8102, 0.7477], ["O", 0.3631, 0.7467, 0.8122], ["N", 0.1712, 0.0962, 0.9069], ["O", 0.9182, 0.5837, 0.7524], ["N", 0.454, 0.3022, 0.8282], ["Ga", 0.4109, 0.3844, 0.8582], ["N", 0.5184, 0.9876, 0.9601], ["Ga", 0.6791, 0.1678, 0.6394], ["O", 0.6898, 0.3011, 0.8729], ["O", 0.6422, 0.4249, 0.7524], ["Si", 0.3377, 0.9796, 0.6377]]}, "structure_after_r2scan": {"lattice_angstrom": [[9.567, 5.524, 0.0], [-9.567, 5.524, 0.0], [0.0, 0.0, 47.871]], "sites_fractional": [["Ga", 0.0007, 0.4994, 0.5844], ["Ga", 0.1684, 0.8329, 0.585], ["Ga", 0.0017, 0.002, 0.5833], ["Ga", 0.1731, 0.3436, 0.5905], ["Ga", 0.3315, 0.6674, 0.5872], ["Ga", 0.3327, 0.1699, 0.5891], ["Ga", 0.4929, 0.4874, 0.5861], ["Ga", 0.6637, 0.8317, 0.5901], ["Ga", 0.4972, 0.9993, 0.5843], ["Ga", 0.6702, 0.331, 0.5828], ["Ga", 0.8297, 0.6618, 0.5846], ["Ga", 0.8369, 0.1639, 0.5853], ["N", 0.1658, 0.6656, 0.5722], ["N", 0.3332, 0.0039, 0.5722], ["N", 0.1698, 0.1735, 0.5742], ["N", 0.3351, 0.5027, 0.5731], ["N", 0.4998, 0.8331, 0.5738], ["N", 0.5027, 0.327, 0.5716], ["N", 0.6599, 0.6625, 0.5746], ["N", 0.8303, 0.9944, 0.5723], ["N", 0.6686, 0.1622, 0.5723], ["N", 0.835, 0.4982, 0.5705], ["N", 0.999, 0.8317, 0.573], ["N", 0.0025, 0.3325, 0.573], ["Ga", 0.167, 0.6665, 0.5318], ["Ga", 0.3335, 0.0017, 0.5319], ["Ga", 0.1688, 0.1696, 0.5328], ["Ga", 0.3328, 0.5, 0.5325], ["Ga", 0.5002, 0.8326, 0.5326], ["Ga", 0.4997, 0.3321, 0.5315], ["Ga", 0.6646, 0.6663, 0.5329], ["Ga", 0.8318, 0.9986, 0.5319], ["Ga", 0.6671, 0.1658, 0.5314], ["Ga", 0.834, 0.4999, 0.5307], ["Ga", 0.0001, 0.8329, 0.5318], ["Ga", 0.0013, 0.3332, 0.5323], ["N", 0.0, 0.5, 0.5185], ["N", 0.1667, 0.8333, 0.5185], ["N", 0.0, 0.0, 0.5185], ["N", 0.1667, 0.3333, 0.5185], ["N", 0.3333, 0.6667, 0.5185], ["N", 0.3333, 0.1667, 0.5185], ["N", 0.5, 0.5, 0.5185], ["N", 0.6667, 0.8333, 0.5185], ["N", 0.5, 0.0, 0.5185], ["N", 0.6667, 0.3333, 0.5185], ["N", 0.8333, 0.6667, 0.5185], ["N", 0.8333, 0.1667, 0.5185], ["Ga", 0.0, 0.5, 0.4776], ["Ga", 0.1667, 0.8333, 0.4776], ["Ga", 0.0, 0.0, 0.4776], ["Ga", 0.1667, 0.3333, 0.4776], ["Ga", 0.3333, 0.6667, 0.4776], ["Ga", 0.3333, 0.1667, 0.4776], ["Ga", 0.5, 0.5, 0.4776], ["Ga", 0.6667, 0.8333, 0.4776], ["Ga", 0.5, 0.0, 0.4776], ["Ga", 0.6667, 0.3333, 0.4776], ["Ga", 0.8333, 0.6667, 0.4776], ["Ga", 0.8333, 0.1667, 0.4776], ["N", 0.1667, 0.6667, 0.4642], ["N", 0.3333, 1.0, 0.4642], ["N", 0.1667, 0.1667, 0.4642], ["N", 0.3333, 0.5, 0.4642], ["N", 0.5, 0.8333, 0.4642], ["N", 0.5, 0.3333, 0.4642], ["N", 0.6667, 0.6667, 0.4642], ["N", 0.8333, 1.0, 0.4642], ["N", 0.6667, 0.1667, 0.4642], ["N", 0.8333, 0.5, 0.4642], ["N", 0.0, 0.8333, 0.4642], ["N", 1.0, 0.3333, 0.4642], ["Ga", 0.1667, 0.6667, 0.4234], ["Ga", 0.3333, 1.0, 0.4234], ["Ga", 0.1667, 0.1667, 0.4234], ["Ga", 0.3333, 0.5, 0.4234], ["Ga", 0.5, 0.8333, 0.4234], ["Ga", 0.5, 0.3333, 0.4234], ["Ga", 0.6667, 0.6667, 0.4234], ["Ga", 0.8333, 1.0, 0.4234], ["Ga", 0.6667, 0.1667, 0.4234], ["Ga", 0.8333, 0.5, 0.4234], ["Ga", 0.0, 0.8333, 0.4234], ["Ga", 1.0, 0.3333, 0.4234], ["N", 0.0, 0.5, 0.41], ["N", 0.1667, 0.8333, 0.41], ["N", 0.0, 0.0, 0.41], ["N", 0.1667, 0.3333, 0.41], ["N", 0.3333, 0.6667, 0.41], ["N", 0.3333, 0.1667, 0.41], ["N", 0.5, 0.5, 0.41], ["N", 0.6667, 0.8333, 0.41], ["N", 0.5, 0.0, 0.41], ["N", 0.6667, 0.3333, 0.41], ["N", 0.8333, 0.6667, 0.41], ["N", 0.8333, 0.1667, 0.41], ["Ga", 0.0, 0.5, 0.3691], ["Ga", 0.1667, 0.8333, 0.3691], ["Ga", 0.0, 0.0, 0.3691], ["Ga", 0.1667, 0.3333, 0.3691], ["Ga", 0.3333, 0.6667, 0.3691], ["Ga", 0.3333, 0.1667, 0.3691], ["Ga", 0.5, 0.5, 0.3691], ["Ga", 0.6667, 0.8333, 0.3691], ["Ga", 0.5, 0.0, 0.3691], ["Ga", 0.6667, 0.3333, 0.3691], ["Ga", 0.8333, 0.6667, 0.3691], ["Ga", 0.8333, 0.1667, 0.3691], ["N", 0.1667, 0.6667, 0.3557], ["N", 0.3333, 1.0, 0.3557], ["N", 0.1667, 0.1667, 0.3557], ["N", 0.3333, 0.5, 0.3557], ["N", 0.5, 0.8333, 0.3557], ["N", 0.5, 0.3333, 0.3557], ["N", 0.6667, 0.6667, 0.3557], ["N", 0.8333, 1.0, 0.3557], ["N", 0.6667, 0.1667, 0.3557], ["N", 0.8333, 0.5, 0.3557], ["N", 0.0, 0.8333, 0.3557], ["N", 1.0, 0.3333, 0.3557], ["H", 0.3333, 1.0, 0.3344], ["H", 0.1667, 0.1667, 0.3344], ["H", 0.3333, 0.5, 0.3344], ["H", 0.5, 0.8333, 0.3344], ["H", 0.6667, 0.6667, 0.3344], ["H", 0.6667, 0.1667, 0.3344], ["H", 0.8333, 0.5, 0.3344], ["H", 0.0, 0.8333, 0.3344], ["H", 1.0, 0.3333, 0.3344], ["Ga", 0.0032, 0.5159, 0.9988], ["Ga", 0.1567, 0.8181, 0.9963], ["Ga", 0.0026, 0.004, 0.0068], ["Ga", 0.1677, 0.339, 0.0021], ["Ga", 0.3407, 0.6658, 0.0076], ["Ga", 0.3348, 0.1736, 0.9934], ["Ga", 0.526, 0.5136, 0.9939], ["Ga", 0.6707, 0.8371, 0.0005], ["Ga", 0.4947, 0.9981, 0.9982], ["Ga", 0.6658, 0.3342, 0.0058], ["Ga", 0.8408, 0.6584, 0.9957], ["Ga", 0.8339, 0.1713, 0.0005], ["N", 0.1761, 0.6695, 0.0149], ["N", 0.3252, 0.9989, 0.0096], ["N", 0.1704, 0.1702, 0.0135], ["N", 0.343, 0.5006, 0.0139], ["N", 0.5043, 0.8374, 0.0144], ["N", 0.5001, 0.3382, 0.0117], ["N", 0.6732, 0.6753, 0.0134], ["N", 0.8356, 0.0047, 0.0142], ["N", 0.6622, 0.1648, 0.0137], ["N", 0.8321, 0.4967, 0.0151], ["N", 0.9991, 0.8345, 0.0124], ["N", 0.9987, 0.3424, 0.0123], ["Ga", 0.1669, 0.6673, 0.0551], ["Ga", 0.3312, 0.0001, 0.0517], ["Ga", 0.1694, 0.1681, 0.0544], ["Ga", 0.3359, 0.4992, 0.0544], ["Ga", 0.502, 0.8353, 0.0549], ["Ga", 0.4979, 0.3347, 0.0532], ["Ga", 0.6665, 0.6666, 0.0532], ["Ga", 0.8321, 0.9998, 0.055], ["Ga", 0.6655, 0.1655, 0.0545], ["Ga", 0.8337, 0.5008, 0.055], ["Ga", 0.9991, 0.831, 0.0539], ["Ga", 0.9995, 0.3354, 0.0535], ["N", 0.0, 0.5, 0.0676], ["N", 0.1667, 0.8333, 0.0676], ["N", 0.0, 0.0, 0.0676], ["N", 0.1667, 0.3333, 0.0676], ["N", 0.3333, 0.6667, 0.0676], ["N", 0.3333, 0.1667, 0.0676], ["N", 0.5, 0.5, 0.0676], ["N", 0.6667, 0.8333, 0.0676], ["N", 0.5, 0.0, 0.0676], ["N", 0.6667, 0.3333, 0.0676], ["N", 0.8333, 0.6667, 0.0676], ["N", 0.8333, 0.1667, 0.0676], ["Ga", 0.0, 0.5, 0.1085], ["Ga", 0.1667, 0.8333, 0.1085], ["Ga", 0.0, 0.0, 0.1085], ["Ga", 0.1667, 0.3333, 0.1085], ["Ga", 0.3333, 0.6667, 0.1085], ["Ga", 0.3333, 0.1667, 0.1085], ["Ga", 0.5, 0.5, 0.1085], ["Ga", 0.6667, 0.8333, 0.1085], ["Ga", 0.5, 0.0, 0.1085], ["Ga", 0.6667, 0.3333, 0.1085], ["Ga", 0.8333, 0.6667, 0.1085], ["Ga", 0.8333, 0.1667, 0.1085], ["N", 0.1667, 0.6667, 0.1219], ["N", 0.3333, 1.0, 0.1219], ["N", 0.1667, 0.1667, 0.1219], ["N", 0.3333, 0.5, 0.1219], ["N", 0.5, 0.8333, 0.1219], ["N", 0.5, 0.3333, 0.1219], ["N", 0.6667, 0.6667, 0.1219], ["N", 0.8333, 1.0, 0.1219], ["N", 0.6667, 0.1667, 0.1219], ["N", 0.8333, 0.5, 0.1219], ["N", 0.0, 0.8333, 0.1219], ["N", 1.0, 0.3333, 0.1219], ["Ga", 0.1667, 0.6667, 0.1628], ["Ga", 0.3333, 1.0, 0.1628], ["Ga", 0.1667, 0.1667, 0.1628], ["Ga", 0.3333, 0.5, 0.1628], ["Ga", 0.5, 0.8333, 0.1628], ["Ga", 0.5, 0.3333, 0.1628], ["Ga", 0.6667, 0.6667, 0.1628], ["Ga", 0.8333, 1.0, 0.1628], ["Ga", 0.6667, 0.1667, 0.1628], ["Ga", 0.8333, 0.5, 0.1628], ["Ga", 0.0, 0.8333, 0.1628], ["Ga", 1.0, 0.3333, 0.1628], ["N", 0.0, 0.5, 0.1761], ["N", 0.1667, 0.8333, 0.1761], ["N", 0.0, 0.0, 0.1761], ["N", 0.1667, 0.3333, 0.1761], ["N", 0.3333, 0.6667, 0.1761], ["N", 0.3333, 0.1667, 0.1761], ["N", 0.5, 0.5, 0.1761], ["N", 0.6667, 0.8333, 0.1761], ["N", 0.5, 0.0, 0.1761], ["N", 0.6667, 0.3333, 0.1761], ["N", 0.8333, 0.6667, 0.1761], ["N", 0.8333, 0.1667, 0.1761], ["Ga", 0.0, 0.5, 0.217], ["Ga", 0.1667, 0.8333, 0.217], ["Ga", 0.0, 0.0, 0.217], ["Ga", 0.1667, 0.3333, 0.217], ["Ga", 0.3333, 0.6667, 0.217], ["Ga", 0.3333, 0.1667, 0.217], ["Ga", 0.5, 0.5, 0.217], ["Ga", 0.6667, 0.8333, 0.217], ["Ga", 0.5, 0.0, 0.217], ["Ga", 0.6667, 0.3333, 0.217], ["Ga", 0.8333, 0.6667, 0.217], ["Ga", 0.8333, 0.1667, 0.217], ["N", 0.1667, 0.6667, 0.2304], ["N", 0.3333, 1.0, 0.2304], ["N", 0.1667, 0.1667, 0.2304], ["N", 0.3333, 0.5, 0.2304], ["N", 0.5, 0.8333, 0.2304], ["N", 0.5, 0.3333, 0.2304], ["N", 0.6667, 0.6667, 0.2304], ["N", 0.8333, 1.0, 0.2304], ["N", 0.6667, 0.1667, 0.2304], ["N", 0.8333, 0.5, 0.2304], ["N", 0.0, 0.8333, 0.2304], ["N", 1.0, 0.3333, 0.2304], ["H", 0.3333, 1.0, 0.2517], ["H", 0.1667, 0.1667, 0.2517], ["H", 0.3333, 0.5, 0.2517], ["H", 0.5, 0.8333, 0.2517], ["H", 0.6667, 0.6667, 0.2517], ["H", 0.6667, 0.1667, 0.2517], ["H", 0.8333, 0.5, 0.2517], ["H", 0.0, 0.8333, 0.2517], ["H", 1.0, 0.3333, 0.2517], ["Ga", 0.0119, 0.916, 0.8964], ["O", 0.4998, 0.9776, 0.7271], ["O", 0.4922, 0.0271, 0.6243], ["Si", 0.9346, 0.7142, 0.8485], ["O", 0.5342, 0.8149, 0.6914], ["N", 0.4137, 0.0128, 0.9098], ["O", 0.8951, 0.9944, 0.8119], ["Si", 0.3055, 0.2655, 0.7057], ["Ga", 0.9634, 0.6971, 0.7803], ["Si", 0.0616, 0.7164, 0.94], ["O", 0.1269, 0.5071, 0.7837], ["Si", 0.4436, 0.6596, 0.8281], ["O", 0.2017, 0.9314, 0.7211], ["Ga", 0.6595, 0.7009, 0.8735], ["N", 0.9757, 0.1822, 0.7699], ["N", 0.6867, 0.0211, 0.914], ["O", 0.3685, 0.4027, 0.7688], ["Ga", 0.4117, 0.1147, 0.8332], ["Ga", 0.8019, 0.0949, 0.8261], ["Ga", 0.5126, 0.4707, 0.7448], ["Si", 0.1746, 0.852, 0.6903], ["O", 0.1974, 0.2791, 0.8678], ["O", 0.0534, 0.8436, 0.8667], ["N", 0.3303, 0.9304, 0.6724], ["Ga", 0.3915, 0.0573, 0.7347], ["Ga", 0.7728, 0.1013, 0.7636], ["N", 0.7659, 0.1014, 0.8643], ["O", 0.1134, 0.4374, 0.7246], ["O", 0.9097, 0.0142, 0.6689], ["O", 0.6852, 0.0599, 0.7971], ["O", 0.9682, 0.4834, 0.6237], ["Ga", 0.1186, 0.0566, 0.6516], ["Ga", 0.294, 0.8339, 0.8406], ["Ga", 0.5048, 0.9686, 0.6877], ["Si", 0.7974, 0.2455, 0.698], ["Si", 0.2279, 0.957, 0.787], ["O", 0.1557, 0.2192, 0.8114], ["O", 0.1666, 0.7928, 0.7738], ["N", 0.1698, 0.3857, 0.6293], ["Si", 0.7756, 0.4115, 0.7486], ["N", 0.1042, 0.0029, 0.7763], ["O", 0.0693, 0.9003, 0.6741], ["N", 0.9416, 0.3393, 0.6779], ["Ga", 0.3405, 0.1293, 0.9192], ["Si", 0.8283, 0.487, 0.6343], ["N", 0.2549, 0.9537, 0.8208], ["Ga", 0.9917, 0.3272, 0.6422], ["Si", 0.061, 0.5867, 0.882], ["Ga", 0.0302, 0.2494, 0.733], ["O", 0.5749, 0.7106, 0.8069], ["O", 0.4675, 0.0044, 0.8526], ["O", 0.2017, 0.848, 0.6223], ["N", 0.7147, 0.6946, 0.6774], ["Ga", 0.3032, 0.5335, 0.7167], ["O", 0.8041, 0.1317, 0.9641], ["Ga", 0.5245, 0.6983, 0.9377], ["Ga", 0.5917, 0.7387, 0.6604], ["O", 0.9237, 0.581, 0.8668], ["Ga", 0.2573, 0.6799, 0.778], ["N", 0.5055, 0.7206, 0.8618], ["N", 0.3029, 0.1145, 0.6316], ["O", 0.4415, 0.5201, 0.9582], ["N", 0.0044, 0.6525, 0.9727], ["N", 0.3399, 0.4779, 0.8309], ["N", 0.9506, 0.2988, 0.8274], ["Si", 0.3067, 0.3559, 0.9489], ["Ga", 0.8577, 0.3061, 0.8627], ["Si", 0.1427, 0.2215, 0.8998], ["O", 0.8443, 0.9151, 0.89], ["N", 0.3976, 0.4373, 0.7118], ["O", 0.6619, 0.8501, 0.961], ["O", 0.6447, 0.6781, 0.9142], ["N", 0.66, 0.1346, 0.6776], ["Si", 0.387, 0.2859, 0.6458], ["N", 0.7889, 0.7245, 0.8458], ["Ga", 0.373, 0.7124, 0.8864], ["N", 0.6883, 0.8638, 0.6295], ["O", 0.8084, 0.3076, 0.7682], ["Si", 0.6707, 0.0061, 0.9487], ["Si", 0.8425, 0.0053, 0.6377], ["O", 0.4481, 0.5658, 0.6499], ["Ga", 0.0624, 0.5128, 0.6926], ["O", 0.5893, 0.4957, 0.872], ["N", 0.9014, 0.8688, 0.7262], ["O", 0.814, 0.4918, 0.6672], ["Si", 0.2925, 0.5429, 0.6451], ["Ga", 0.0804, 0.9889, 0.7376], ["Ga", 0.7548, 0.617, 0.9314], ["O", 0.3736, 0.0616, 0.7713], ["O", 0.526, 0.3479, 0.6636], ["O", 0.9796, 0.1805, 0.9027], ["O", 0.9897, 0.0195, 0.6222], ["O", 0.4498, 0.2733, 0.8933], ["O", 0.144, 0.1732, 0.7198], ["O", 0.7179, 0.4554, 0.9154], ["Ga", 0.1415, 0.3517, 0.8372], ["Ga", 0.7612, 0.7894, 0.813], ["O", 0.0689, 0.6209, 0.9158], ["Si", 0.618, 0.3818, 0.8891], ["O", 0.9507, 0.7674, 0.9279], ["O", 0.3574, 0.6833, 0.7434], ["O", 0.7745, 0.3579, 0.7166], ["O", 0.0912, 0.6878, 0.6952], ["Ga", 0.5781, 0.0693, 0.8859], ["N", 0.2193, 0.6958, 0.8678], ["O", 0.9791, 0.6918, 0.8173], ["O", 0.8372, 0.1624, 0.7226], ["O", 0.6997, 0.3295, 0.6222], ["O", 0.7053, 0.5734, 0.9681], ["O", 0.3183, 0.6723, 0.625], ["O", 0.2245, 0.8449, 0.9486], ["N", 0.8381, 0.1554, 0.6261], ["O", 0.1708, 0.3393, 0.965], ["O", 0.6161, 0.6669, 0.7386], ["O", 0.2417, 0.5565, 0.6775], ["Ga", 0.9701, 0.35, 0.7893], ["O", 0.4009, 0.3635, 0.6165], ["O", 0.3978, 0.1963, 0.7136], ["O", 0.2649, 0.3609, 0.9166], ["O", 0.8213, 0.7594, 0.7775], ["O", 0.2564, 0.2363, 0.6706], ["O", 0.0218, 0.4248, 0.8801], ["O", 0.8104, 0.6101, 0.621], ["O", 0.7007, 0.9074, 0.7518], ["Ga", 0.877, 0.8454, 0.6883], ["Si", 0.8242, 0.0514, 0.8934], ["Ga", 0.3582, 0.3486, 0.8037], ["N", 0.3514, 0.2303, 0.9558], ["N", 0.3966, 0.7472, 0.9247], ["Ga", 0.6653, 0.5161, 0.6746], ["Ga", 0.5339, 0.8175, 0.7315], ["Si", 0.3877, 0.8951, 0.9346], ["Si", 0.0362, 0.0966, 0.7923], ["Si", 0.765, 0.7967, 0.7483], ["O", 0.3534, 0.7324, 0.8133], ["N", 0.1561, 0.0819, 0.9092], ["O", 0.904, 0.5686, 0.7534], ["N", 0.4469, 0.2901, 0.8289], ["Ga", 0.4021, 0.3713, 0.8588], ["N", 0.5114, 0.9786, 0.9605], ["Ga", 0.6743, 0.162, 0.6401], ["O", 0.6791, 0.2851, 0.8747], ["O", 0.6281, 0.4029, 0.7533], ["Si", 0.3313, 0.9727, 0.6384]]}, "definitions": "The barrier for holes is the channel's valence edge less the insulator's, and that for electrons is the insulator's conduction edge less the channel's. By our own rule, the glass's valence edge passes over one filled level for every 20 anions, which in oxides usually puts it 0.2 to 0.7 eV under the highest, and with nitrogen can put it further. Its conduction edge passes over up to as many empty levels that are spread over fewer than ten atoms.", "run_times": ["r²SCAN and HSE06 on the channel's crystal (4 atoms): 11 s on 16 vCPUs (Intel Xeon).", "melt, quench and vibrations of the glass with PET-MAD, 6 runs (124 atoms): 1,960 to 2,865 s each on 4 vCPUs (AMD EPYC).", "r²SCAN relaxation of the glass in the DFT code, 6 runs (124 atoms): 191 to 854 s each on 16 vCPUs (AMD EPYC, Intel Xeon).", "levels of the glass in the DFT code, once with HSE06 and twice with dielectric-dependent PBE0, 6 runs (124 atoms): 602 to 802 s each on 16 vCPUs (Intel Xeon).", "melt and quench of the insulator on the channel with PET-MAD, 10 runs (312 atoms): 718 to 1,757 s each on 16 vCPUs (AMD EPYC, Intel Xeon).", "r²SCAN relaxation of the stack in the DFT code, 10 runs (402 atoms): 691 to 1,181 s each on 16 vCPUs (AMD EPYC, Intel Xeon)."]}